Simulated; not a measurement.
{"defect": "F in place of O", "place": "7.3 Å from the electrode's outer plane at interface 1, in the monoclinic HfO₂", "stack": "monoclinic HfO₂(010) between TiN(001) electrodes", "series": ["F in place of O, in a stack of monoclinic HfO₂(010) between TiN(001) electrodes, by its depth"], "model": "The clean cell has 288 atoms and an area of 107 Å², with sides of 10.6 and 10.7 Å. It repeats the electrode and the oxide with no vacuum, so it's a shorted capacitor with two interfaces, whose outer planes of metal are 21.5 Å apart. The electrode is 5 atomic planes of rock-salt TiN(001). It's strained by +2.5% and −3.0% in the plane, to fit the oxide, which has r²SCAN's lattice. The oxide has its exact formula, with no further oxygen for the electrode. From interface 1 to 2, its planes of 8 cations have 12, 12, 16, 16, 16, 16, 13 and 11 O atoms before, between and after them. The electrode has drawn O outwards, so that the oxide's outer layers are rebuilt and have O vacancies of their own. The learned potential PET-MAD annealed its faces from 2200 K, with springs that kept the electrode whole and the layers from mixing. r²SCAN took the lowest of 3 such stacks, tried 14 local disturbances on it (none of the last round lowered it by over 0.06 eV), and relaxed its atoms and period. It is one model, and a real interface has many structures. ", "method": "Plane-wave PAW DFT, with waves that fade out about a cutoff of 510 eV and end at 561, a shifted 2×2×1 k-mesh and 0.2 eV of Gaussian smearing, extrapolated to none. The meta-GGA r²SCAN and the screened hybrid HSE06 each relaxed all the atoms, and the meta-GGA LAK is a single point on r²SCAN's structures. Each functional's last run had a search for lower electronic states, and a free spin unless a note says otherwise. A hybrid gives the oxide the widest gap of these, and is the least suited to the metal. The learned potential PET-MAD relaxed 13 starts at this site. r²SCAN relaxed 2 of the resulting forms, and then the lowest with its ions moved as for a higher and a lower charge. HSE06 began from r²SCAN's lowest, from any near rival of another charge, and with those moves if a level lay near the Fermi level. Before r²SCAN's lowest form was chosen, another learned potential relaxed 64 distortions of the best so far, and r²SCAN relaxed 1 of the new forms that it gave. The lattice is the clean stack's. Every formation energy includes r²SCAN's step to a 4×4×1 mesh, which is −0.02 eV. The oxide's band edges are its bulk's in the same functional, lined up by the potential at its inner atoms. The cell is neutral, so any charge on the defect comes from the electrodes, whose Fermi level sets it. Every value is for this cell's 9.4 × 10¹³ defects per cm², with no correction to a lone defect. Inside the oxide that density favours smaller charges, lowers a positive defect's levels and raises a negative one's. No value has vibrations or temperature.", "known_errors": "Against 10 measured barriers for electrons, in stacks with stoichiometric interfaces, HSE06 was 1.34 eV off on average (42% of their size), mostly too low. That failed our check, as it did no better between like cases than predicting no change. Against 8 measured barriers for electrons, in stacks with oxidised interfaces, HSE06 was 0.80 eV off on average (25% of their size), mostly too low. That failed our check, as it did no better between like cases than predicting no change. A defect's shift of the barrier had the measured sign in 9 of 9 cases in HSE06, as a median over sites, though 7 of those medians were under 0.1 eV. No formation energy or size of a shift was checked. Where this model's barriers differ from a real gate's, a defect inside the oxide can take another charge there, and its energy differs by about its charge times that. In r²SCAN, doubling the cell's area (at one k-point) lowered the formation energies of charged defects inside the oxide by 0.07 to 0.21 eV in HfO₂ (four cases, averaging 3.5% of their mean size) and by 0.4 to 0.5 eV in SiO₂ (three, 23%). It moved two in amorphous Al₂O₃ by −0.1 and +0.7 eV, the second of which had rebuilt the small cell's glass, and two at an interface by up to 0.06 eV. A harder search, from other random starts, agreed within 0.02 eV in 22 of 23 sampled cases, and lowered one O vacancy in a glass by 1.4 eV (23%). Both used only PET-MAD. Further starts from another learned potential lowered 5 of 50 cases by over 0.1 eV, by a median of 0.4 eV (19%) and up to 4.8, and the method says whether this case had those. No search annealed, so a lower form can still be missed, above all in a glass.", "notes": ["The clean oxide has filled states of its own in its gap, 0.6 eV under the Fermi level in r²SCAN."], "conventions": "A formation energy exchanges atoms with F₂ molecules and O₂ molecules. Edges and peaks count from the Fermi level, and the near atoms' places from the defect, with z rising through the oxide from interface 1 to 2. The barrier runs from the Fermi level to the oxide's conduction edge, and HSE06's is for its own relaxed stack. The bands' shift fades towards a far electrode because the two are shorted. A peak is one in the density of Kohn–Sham states on the oxide's atoms near the defect, between −5 and +2.8 eV, and isn't a charge transition level. An orbital of both spins that lay wholly on those atoms would count as two states. The defect's charge state counts from the clean site, and is inferred from the count of electrons, the spin and the electrode's gain of Bader electrons, where those agree. Other charge states are given if they were found within 0.7 eV in r²SCAN, or 0.35 in HSE06. The electrode's gain is a tenth to four fifths of the charge, since the oxide's polarisation offsets part of it, and its outer layer can take part.", "the_site_in_the_clean_stack_in_r²SCAN": [{"atom": "O174", "bonds_angstrom": ["Hf 2.03", "Hf 2.04", "Hf 2.10"], "bader_charge": -1.33}], "formation_energy_eV": {"HSE06": 0.66, "LAK": 0.58, "r²SCAN": 0.59}, "inferred_charge_state": {"HSE06": "+1", "LAK": "+1", "r²SCAN": "+1"}, "agreement_of_the_functionals": {"formation_energy": "the same sign in all, with a spread of 0.08 eV, or 13% of its mean size"}, "relaxed_structure": {"HSE06": {"bonds_angstrom": {"F289": {"Hf182": 2.15, "Hf178": 2.24, "Hf158": 2.27}}, "new_bonds_between_host_atoms_angstrom": {"O140–Hf158": 2.25}, "largest_move_of_a_host_atom_angstrom": {"within 5 Å": 0.61, "beyond": 0.17}, "near_atoms_angstrom": {"F289": [0.0, 0.0, 0.0], "Hf182": [0.07, 1.76, 1.22], "Hf178": [-1.76, -1.15], "Hf158": [0.86, -1.31, -1.65], "O168": [-0.52, -2.38, -0.36], "O186": [-1.63, 0.62, 1.8], "O162": [2.4, -0.05], "O161": [-2.55, -0.13], "O166": [-1.28, 2.49, -0.35], "O198": [1.0, 0.61, 2.58], "O170": [1.36, 2.51, -0.24], "O138": [0.06, -0.06, -2.91], "O194": [-0.34, -1.95, 2.24], "O171": [2.21, -2.59, -0.39], "Hf153": [-2.63, 1.57, -1.76], "Hf184": [0.89, -3.33, 1.14], "O189": [2.32, -1.96, 2.12]}}, "r²SCAN": {"bonds_angstrom": {"F289": {"Hf182": 2.15, "Hf178": 2.24, "Hf158": 2.26}}, "new_bonds_between_host_atoms_angstrom": {"O140–Hf158": 2.26}, "largest_move_of_a_host_atom_angstrom": {"within 5 Å": 0.62, "beyond": 0.16}}}, "other_minima_without_the_electronic_search": {"HSE06": [{"eV_higher": 0.07, "bonded_to": "three Hf"}], "r²SCAN": [{"eV_higher": 0.08, "bonded_to": "three Hf"}]}, "electrons": {"HSE06": {"oxide_edges_nearest_the_defect_in_the_clean_stack_eV": {"valence": -4.62}, "those_edges_as_the_layer_of_defects_shifts_them_eV": {"valence": -4.87, "conduction": 0.81}, "peaks_that_it_adds_in_that_gap": "none found", "bader_electrons_gained_by_the_electrode": 0.46, "bader_charges": {"Hf182": 2.77, "Hf178": 2.78, "Hf158": 2.75}, "their_changes_from_the_clean_stack": {"Hf182": 0.01, "Hf178": 0.0, "Hf158": 0.01}, "spin_on_the_near_atoms_muB": 0.0, "shift_of_the_oxide's_bands_eV_by_distance_from_that_interface": {"5 Å": -0.21, "9 Å": -0.26, "12 Å": -0.23, "15 Å": -0.17, "17 Å": -0.1}}, "LAK": {"oxide_edges_nearest_the_defect_in_the_clean_stack_eV": {"valence": -3.96}, "those_edges_as_the_layer_of_defects_shifts_them_eV": {"valence": -4.21, "conduction": 0.59}, "peaks_that_it_adds_in_that_gap": "none found", "bader_electrons_gained_by_the_electrode": 0.44, "bader_charges": {"Hf182": 2.78, "Hf178": 2.79, "Hf158": 2.75}, "their_changes_from_the_clean_stack": {"Hf182": 0.01, "Hf178": 0.0, "Hf158": 0.01}, "spin_on_the_near_atoms_muB": 0.0, "shift_of_the_oxide's_bands_eV_by_distance_from_that_interface": {"5 Å": -0.22, "9 Å": -0.26, "12 Å": -0.23, "15 Å": -0.17, "17 Å": -0.11}}, "r²SCAN": {"oxide_edges_nearest_the_defect_in_the_clean_stack_eV": {"valence": -3.81}, "those_edges_as_the_layer_of_defects_shifts_them_eV": {"valence": -4.05, "conduction": 0.54}, "peaks_that_it_adds_in_that_gap": "none found", "bader_electrons_gained_by_the_electrode": 0.43, "bader_charges": {"F289": -0.81, "Hf182": 2.73, "Hf178": 2.73, "Hf158": 2.7}, "their_changes_from_the_clean_stack": {"Hf182": 0.01, "Hf178": 0.0, "Hf158": 0.01}, "spin_on_the_near_atoms_muB": 0.0, "shift_of_the_oxide's_bands_eV_by_distance_from_that_interface": {"5 Å": -0.21, "9 Å": -0.25, "12 Å": -0.22, "15 Å": -0.16, "17 Å": -0.1}}}, "run_times": ["search of the defect's forms with the learned potential PET-MAD (288 atoms): 161 s on 16 vCPUs (Intel Xeon).", "relaxation with r²SCAN (288 atoms): 193 s on 16 vCPUs (AMD EPYC).", "single point with r²SCAN, 5 runs (288 atoms): 371 to 2,714 s each on 32 vCPUs (AMD EPYC, AMD EPYC 9755).", "relaxation with r²SCAN, 5 runs (288 atoms): 490 to 1,294 s each on 32 vCPUs (AMD EPYC 9755, Intel Xeon).", "relaxations with a learned potential, and not DFT (288 atoms): 8 s on one shared H100.", "single point with HSE06, 2 runs (288 atoms): 215 to 234 s each on one H200.", "relaxation with HSE06 (288 atoms): 38 s on one H200.", "relaxation with HSE06, 2 runs (288 atoms): 2,094 to 2,264 s each on 60 vCPUs (Intel Xeon).", "single point with HSE06, 2 runs (288 atoms): 295 to 320 s each on one H100.", "single point with LAK, 3 runs (288 atoms): 1,003 to 2,570 s each on 32 vCPUs (AMD EPYC 9755, Intel Xeon)."]}